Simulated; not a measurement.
{"formula": "C18H32CdN6O8", "space_group": "C2", "property": "effective masses", "method": {"name": "r²SCAN+rVV10 without spin–orbit coupling or phonons, as the bare bands' conductivity masses, averaged over each edge's carriers at 300 K", "program": "The DFT code and BoltzTraP2 26.3.1"}, "notes": ["A carrier's mass is the harmonic mean over directions.", "The distance to the next band is the least at one k-point, among the states within 0.1 eV of the edge.", "A density-of-states mass gives the effective density of states at 300 K, and can lie under the conductivity mass where a band isn't parabolic.", "Values are capped at 50 mₑ. A heavier mass is only rough, and the interpolation's noise can make it far too light.", "Coordinates of k are in the reciprocal axes of the conventional cell.", "The remaining notes are on the crystal's structure and ground state.", "The gap in r²SCAN+rVV10 is typically 20 to 30% too narrow, by our tests."], "caution": "Some of these results are doubtful; see the notes after them.", "structure": {"cell": {"a": 25.665, "b": 5.437, "c": 8.975, "beta": 107.25}, "sites": [["N", "4c", 0.045, 0, 0.9346], ["N", "4c", 0.1371, 0.5569, 0.5467], ["N", "4c", 0.154, 0.3014, 0.8255], ["H", "4c", 0.012, 0.1436, 0.6432], ["H", "4c", 0.0151, 0.8777, 0.8812], ["H", "4c", 0.0304, 0.8294, 0.6422], ["H", "4c", 0.0703, 0.0578, 0.5866], ["H", "4c", 0.0651, 0.9175, 0.0374], ["H", "4c", 0.0997, 0.854, 0.4088], ["H", "4c", 0.1123, 0.8956, 0.8612], ["H", "4c", 0.1278, 0.3761, 0.5488], ["H", "4c", 0.1485, 0.8117, 0.2111], ["H", "4c", 0.1674, 0.145, 0.7849], ["H", "4c", 0.1758, 0.6468, 0.9156], ["H", "4c", 0.1829, 0.5463, 0.307], ["H", "4c", 0.1952, 0.8384, 0.4007], ["H", "4c", 0.2334, 0.1347, 0.1544], ["H", "4c", 0.239, 0.9252, 0.0092], ["H", "4c", 0.2519, 0.3212, 0.7971], ["Cd", "2a", 0, 0.3339, 0], ["C", "4c", 0.0464, 0.0164, 0.6657], ["C", "4c", 0.0748, 0.5134, 0.2862], ["C", "4c", 0.0804, 0.0358, 0.8362], ["C", "4c", 0.1071, 0.2887, 0.8637], ["C", "4c", 0.1179, 0.6769, 0.3955], ["C", "4c", 0.1643, 0.7208, 0.3239], ["C", "4c", 0.1661, 0.6733, 0.6749], ["C", "4c", 0.1838, 0.5267, 0.8273], ["C", "4c", 0.2448, 0.4735, 0.8679], ["O", "4c", 0.0428, 0.6245, 0.1697], ["O", "4c", 0.0747, 0.2885, 0.3106], ["O", "4c", 0.0864, 0.4652, 0.9113], ["O", "4c", 0.1802, 0.8916, 0.6753]], "relaxed_in": "r²SCAN+rVV10", "starting_structure": "a measured one from the Crystallography Open Database"}, "values": {"electron_mass_mₑ": 7.7, "electron_masses_by_direction_mₑ": {"at 2° from c": 3.3, "along b": 19, "at 2° from the normal to the bc plane": 29}, "electron_density_of_states_mass_mₑ": 9.2, "effective_density_of_conduction_states_at_300_K_per_cm3": 7e+20, "conduction_bottom_at": "near k = (1, 0.38, −0.5)", "distance_to_the_next_conduction_band_eV": 0.0, "hole_mass_mₑ": 12, "hole_masses_by_direction_mₑ": {"along b": 8.2, "at 8° from c": 8.2, "at 8° from the normal to the bc plane": "over 50"}, "hole_density_of_states_mass_mₑ": 10, "effective_density_of_valence_states_at_300_K_per_cm3": 7.9e+20, "valence_top_at": "zone-boundary point k = (1, 0, −0.5)", "distance_to_the_next_valence_band_eV": 0.0}, "ground_state": {"method": "r²SCAN+rVV10", "program": "dft", "energy_above_hull_meV_per_atom": 110, "magnetic_order": "none"}, "notes_on_the_results": {"notes": ["The conduction band comes within 0.02 eV of its bottom at the zone-boundary point k = (1, 0, −0.5) too.", "Holes, whose edge lies at the zone-boundary point k = (1, 0, −0.5): 8.19 mₑ along b, 8.23 at 8° from c and 75 at 8° from the normal to the bc plane, with a harmonic mean of 11.7. Their density-of-states mass, with all bands and valleys, is 9.95 mₑ. At the edge's own wavevector, the next band lies 0.02 eV lower. Among the states within 0.1 eV of the edge, that vertical distance falls to zero."], "on_the_method": {"known_error": "We have no test on bands as narrow as its electrons' and holes', whose masses depend strongly on the functional, and whose real carriers often hop as small polarons."}}, "run_times": {"this_property": ["r²SCAN+rVV10 single point with band energies, 6 runs (65 atoms, 15 k-points): from 12 s (bands at 2 k-points) to 2.3 min (bands at 320 k-points) on 16 vCPUs (AMD EPYC), summing to 7.2 min.", "BoltzTraP2, band interpolation and Boltzmann transport (65 atoms, 13 bands, 250 irreducible k-points): 6 s on 4 vCPUs (Intel Xeon).", "Together these used 1.9 vCPU-hours."]}}